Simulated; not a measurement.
{"formula": "NaMn2O4", "space_group": "Pnma", "property": "orbital make-up of the electronic states", "method": {"name": "r²SCAN+U (U = 1.7 eV on Mn), with Löwdin's projections of the states", "program": "our DFT code", "known_error": "In our tests on eleven compounds of Cr to Ni, VASP's U, which acts on other orbitals than our DFT code's, gave the d states 1 to 9 points more of the valence edge, in one made the lowest empty state another band's, and moved the d states' centre up by up to 0.4 eV and the anion's p down by up to 0.6 in the five where those were compared, while another choice of orbitals often changes a share by 10 to 60% of itself."}, "notes": ["Our DFT code projects the states on free atoms' orbitals, made orthogonal by Löwdin's method, and our own script averages over energy, so counts and shares are approximate.", "A shell's centre is the mean energy of the middle 80% of its filled states, over all its element's atoms, and its marks are the means around their 10% and 90% points. Its count includes its share of the bonds, so a formally empty shell has one too.", "What a shell has below the lowest energy that is counted, as in the 2s bands of N, O and F, is left out, so its count can be short.", "Energies are from the valence-band top, and states are counted down to −12 eV. A shell may have gaps between its marks, so its centre is a mean and needn't be a level. Weight in a distant band can pull a mark far out, and the centre too.", "The U lowers the filled states of the shell that it acts on and raises the empty ones, so these figures depend on its size.", "The shares of the highest filled and the lowest empty state are means over any states that are degenerate with them. Those within 0.3 eV can differ, since a flatter band nearby can outweigh that state.", "The rest of the states lies in shells that aren't named, such as most elements' outer s, or in no orbital, as between the atoms. Most metals' empty p shells aren't projected on, so their neighbours' counts and shares take in part of that weight.", "The remaining notes are on the crystal's structure and ground state.", "The measured crystal that matches it was made under high pressure, and may be only metastable at normal pressure.", "In our tests on oxides, the gap in r²SCAN with a U missed measured ones by 0.5 eV on average, and was about as often too wide as too narrow.", "r²SCAN+U can choose the wrong magnetic order, or give one to a crystal that really has none."], "caution": "The crystal's structure or ground state is in some doubt; see the notes after the results.", "structure": {"cell": {"a": 8.866, "b": 2.86, "c": 11.188}, "sites": [["Na", "4c", 0.2491, 0.25, 0.1646], ["Mn", "4c", 0.0717, 0.25, 0.3897], ["Mn", "4c", 0.0807, 0.25, 0.9045], ["O", "4c", 0.0675, 0.25, 0.5862], ["O", "4c", 0.286, 0.25, 0.8489], ["O", "4c", 0.3834, 0.25, 0.5196], ["O", "4c", 0.4739, 0.25, 0.3044]], "relaxed_in": "r²SCAN+U (U = 1.7 eV on Mn)", "starting_structure": "a measured one from the Crystallography Open Database"}, "values": {"filled_shells": {"Mn 3d": {"electrons_per_atom": 4.8, "centre_eV": -4.57, "lower_mark_eV": -6.8, "upper_mark_eV": -1.9}, "O 2p": {"electrons_per_atom": 5.0, "centre_eV": -3.96, "lower_mark_eV": -6.3, "upper_mark_eV": -1.8}}, "shares_within_0.3_eV_of_the_valence_band_top_percent": {"O 2p": 58, "Mn 3d": 37, "the rest": 4}, "shares_within_0.3_eV_of_the_conduction_band_bottom_percent": {"Mn 3d": 54, "O 2p": 38, "the rest": 8}, "shares_of_the_highest_filled_state_percent": {"O 2p": 60, "Mn 3d": 36, "the rest": 3}, "shares_of_the_lowest_empty_state_percent": {"Mn 3d": 57, "O 2p": 34, "the rest": 9}, "other_spins_edge_below_the_valence_band_top_eV": 1.39, "other_spins_edge_above_the_conduction_band_bottom_eV": 0.88, "top_and_bottom_have_opposite_spins": false}, "ground_state": {"method": "r²SCAN+U", "program": "our DFT code", "energy_above_hull_meV_per_atom": 0, "magnetic_order": "ferromagnetic"}, "notes_on_the_results": {"notes": ["The remaining notes are on the crystal's structure and ground state.", "The electrons with a U may settle in several states, and this is the lowest that a search found in this cell."]}, "run_times": {"this_property": ["Our DFT code, r²SCAN+U single point with density of states (28 atoms, 120 k-points, 665-point k-mesh for the density of states, spin-polarised): 94 s on 16 vCPUs (AMD EPYC)."]}}